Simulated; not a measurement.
{"material": "amorphous SiO₂/largely crystalline HfO₂ with an oxide layer of 75% Zr and 25% Sc", "family": "dipole layers between amorphous silica and largely crystalline hafnia", "design": {"dopant": "Zr", "codopant": "Sc", "share": 25}, "added_cations_1e14_per_cm2": {"Sc": 1.81, "Zr": 5.44}, "method": "Learned potentials made this structure. NEP89 quenched the two films, and PET-MAD relaxed them, and then, with every mass set to 25 u, melted the middle of the stack at 5000 K, held it at 3200 K for 4.5 ps, cooled it to 1400 K in 9 ps and then to 100 K, and relaxed it. r²SCAN at 500 eV (PAW, Γ point, dipole correction) then relaxed it for up to 12 steps, towards 0.12 eV/Å. Atoms tagged 0 stayed where the potentials put them, and those tagged 2 moved as one body. The undoped stacks' and crystalline oxides' values were calculated beforehand in the DFT code, with the same PAW files. A threshold shift is the vacuum step of a blank, which is the same stack with a layer of HfO₂, less this stack's.", "check_against_measurements": "This method missed its check: for six elements, differences between mean shifts were 0.32 V off, where 0.25 was allowed and predicting no change gives 0.44. That supports a large change's direction, and not its size. The other quantities are unchecked. Measured with Sc alone, in other stacks: −0.05 V for a whole film of its oxide, with fixed charge taken out (Adachi et al., ECS Transactions 11(4), 157, 2007). No measured shift was compared for Zr.", "limits": "There is no silicon channel, gate metal or fixed charge, and the layer was put at the interface by hand. The potentials have no explicit long-range electrostatics. PET-MAD's energies favour large dipoles more than r²SCAN's do, so it probably exaggerates differences between layers. The slab's free faces can set its gap. The melt's height is fixed by an assumed volume for each oxide, which the added thickness mostly repeats.", "note": "This is one small glass. Its step scatters from glass to glass by 0.6 to 1.2 V, depending on the layer, so only the mean of many is a prediction. A state's shares are as the DFT code divides it among the atoms, and another division would give other shares.", "zero_of_the_shifts": "The blank only adds HfO₂ to HfO₂, which should shift nothing, yet its vacuum step lies 0.26 ± 0.05 V from that of the stack with no layer, for an unknown cause. So the zero of these shifts is unsure by about that much, and those from the blank were mostly more negative than the measured ones. This layer's mean shift is negative from the blank and positive from the stack with no layer, so the calculation doesn't show which way it moves a threshold.", "threshold_shift_of_all_cells_V": {"mean": -0.095, "standard_error": 0.066, "cells": 127, "mean_from_the_stack_with_no_layer": 0.167}, "r2SCAN": {"vacuum_step_hafnia_less_silica_eV": -0.706, "slab_gap_eV": 4.313, "highest_filled_state_shares": {"O": 0.95, "Si": 0.0, "Hf": 0.05, "Zr": 0.0, "Sc": 0.0}, "lowest_empty_state_shares": {"O": 0.4, "Si": 0.01, "Hf": 0.15, "Zr": 0.41, "Sc": 0.02}, "threshold_shift_V": -0.882, "largest_force_left_eV_per_angstrom": 0.101, "dopants": {"Sc": {"effective_coordination_number": 5.16, "oxygen_bond_angstrom": 2.082, "share_of_its_oxygens_on_Si": 0.33, "share_of_its_oxygens_on_Hf": 0.58}, "Zr": {"effective_coordination_number": 4.58, "oxygen_bond_angstrom": 2.042, "share_of_its_oxygens_on_Si": 0.33, "share_of_its_oxygens_on_Hf": 0.7}}, "Si_O_Si_bridges": 41, "oxygens_on_one_Si": 14, "O_O_bonds": 0}, "structure_from_the_learned_potentials": {"cell_angstrom": [10.5, 10.5, 29.0], "elements": "O Si O O Si O O O O O O O Si Si O O Si Si O O Si O O O O O O Si Si O Si Si O Si Si Si O Si O O O Si Si O O O O O Si Si O O Si Si O O O O O O Si O O O O Si O O O O Si O O O O Hf O O Hf O O O O O O O Hf O O O O O O Hf O O O O Hf O O O Hf Hf O O Hf Hf O O O O O O O O Hf O Hf O Hf Hf O Hf O Hf O Hf O Hf Hf O Hf O O Hf O Hf Hf O O Hf O Hf O O O Zr O Sc O Zr O Zr O O Sc O O O O O Zr Zr O O Zr", "tags": "11101010001001110000010010011111101100010101111100010010000101001011001012222211221111222121212211221211112221111112122212222121211121212221121111111111111111111111111", "positions_angstrom": [[1.211, 3.49, 11.91], [2.266, 7.508, 11.803], [10.127, 1.789, 10.735], [10.174, 3.996, 5.188], [4.441, 2.308, 10.698], [6.128, 1.006, 5.666], [5.897, 1.805, 10.261], [4.032, 7.667, 8.29], [0.287, 7.834, 7.504], [8.171, 8.088, 7.854], [5.055, 10.4, 12.974], [9.475, 1.37, 5.58], [5.433, 10.312, 6.561], [3.016, 3.361, 9.134], [9.959, 8.442, 9.809], [9.221, 10.013, 11.653], [9.619, 8.668, 8.254], [2.504, 10.096, 6.822], [2.319, 4.42, 5.567], [2.261, 8.677, 6.02], [0.765, 8.012, 5.96], [6.965, 6.985, 9.914], [1.303, 0.606, 6.449], [10.314, 9.224, 5.349], [8.698, 7.529, 11.951], [5.412, 8.695, 6.243], [7.575, 3.194, 5.49], [6.727, 4.916, 16.293], [4.826, 9.284, 11.835], [3.854, 3.906, 10.497], [7.124, 7.363, 11.451], [8.762, 0.99, 10.965], [9.926, 4.271, 9.893], [4.936, 7.294, 6.986], [0.642, 5.745, 15.705], [0.436, 3.185, 10.57], [6.409, 2.52, 7.793], [6.594, 1.3, 8.854], [6.242, 6.45, 7.433], [3.615, 1.847, 9.336], [8.523, 5.543, 8.412], [9.892, 8.543, 11.409], [10.264, 0.127, 6.233], [8.034, 0.895, 9.506], [6.542, 5.842, 17.627], [9.992, 6.056, 14.633], [6.311, 6.331, 12.314], [6.407, 8.862, 11.567], [9.132, 2.937, 5.897], [0.816, 5.0, 5.821], [6.099, 10.469, 8.043], [2.386, 7.805, 10.218], [6.217, 2.586, 6.167], [9.75, 4.507, 8.286], [3.342, 5.74, 17.696], [9.269, 3.171, 7.501], [0.504, 5.069, 7.419], [4.152, 6.164, 6.109], [0.719, 6.55, 5.256], [4.245, 9.58, 10.352], [3.755, 4.588, 6.34], [0.592, 4.358, 16.56], [2.544, 9.824, 8.414], [3.454, 4.271, 7.903], [0.824, 8.294, 12.153], [7.463, 6.754, 8.425], [1.453, 3.138, 9.272], [4.007, 2.175, 12.241], [3.888, 0.28, 6.42], [4.923, 3.544, 5.841], [3.32, 8.723, 9.293], [9.679, 10.195, 7.696], [4.108, 0.659, 19.937], [2.732, 2.385, 21.792], [0.006, 2.377, 21.986], [4.136, 7.626, 22.282], [2.764, 0.628, 23.743], [8.015, 0.628, 23.743], [2.855, 5.903, 19.645], [7.413, 0.891, 14.927], [10.5, 5.873, 21.991], [8.01, 4.127, 23.757], [4.204, 9.134, 17.913], [6.727, 7.75, 19.317], [9.075, 2.455, 18.223], [1.015, 2.732, 19.041], [9.383, 4.124, 22.282], [2.76, 4.125, 23.752], [0.325, 0.622, 23.801], [3.756, 8.146, 12.478], [2.723, 5.871, 21.795], [5.358, 4.079, 16.131], [7.973, 5.871, 21.796], [6.167, 7.942, 17.353], [7.982, 2.387, 21.796], [0.006, 9.371, 21.983], [9.219, 0.685, 20.171], [1.884, 7.973, 18.674], [1.473, 2.376, 23.374], [8.012, 7.624, 23.747], [1.733, 0.283, 19.179], [5.571, 7.631, 23.812], [5.125, 0.687, 17.674], [10.289, 4.203, 18.478], [9.572, 9.422, 18.356], [9.103, 4.148, 20.181], [4.136, 4.128, 22.281], [6.724, 2.379, 23.379], [5.252, 9.376, 21.99], [8.006, 3.941, 16.138], [6.728, 9.85, 17.686], [9.075, 5.864, 18.22], [1.854, 9.165, 15.925], [3.61, 4.104, 20.119], [8.052, 7.84, 16.602], [0.321, 7.625, 23.807], [8.467, 7.412, 14.802], [5.576, 0.628, 23.804], [9.388, 7.622, 22.279], [5.569, 4.127, 23.81], [7.857, 9.557, 19.612], [4.142, 0.629, 22.278], [2.76, 7.624, 23.749], [6.72, 5.876, 23.382], [5.257, 2.38, 21.989], [7.604, 5.807, 19.629], [5.249, 5.879, 21.996], [2.839, 2.272, 19.558], [2.73, 9.375, 21.793], [3.657, 1.162, 14.078], [3.085, 9.363, 19.618], [6.583, 4.114, 19.747], [1.472, 9.372, 23.374], [1.852, 0.474, 13.848], [7.982, 9.375, 21.794], [7.599, 2.42, 19.712], [0.318, 4.123, 23.808], [9.393, 0.624, 22.276], [6.722, 9.376, 23.376], [6.68, 0.647, 19.892], [10.112, 0.97, 16.333], [1.468, 5.871, 23.378], [6.633, 2.016, 17.663], [2.748, 7.588, 16.729], [0.919, 5.673, 19.336], [4.282, 5.091, 13.89], [9.129, 7.601, 20.207], [5.215, 6.715, 13.977], [4.539, 0.705, 15.799], [10.444, 0.821, 18.558], [4.65, 7.493, 15.885], [0.498, 10.208, 15.045], [3.634, 2.484, 17.722], [7.485, 10.231, 13.414], [6.879, 5.95, 15.016], [7.794, 1.364, 12.183], [2.916, 4.175, 12.648], [9.329, 9.271, 14.272], [6.817, 8.389, 14.078], [2.949, 2.979, 14.622], [0.578, 7.043, 16.713], [3.917, 7.546, 20.215], [10.303, 7.526, 18.554], [3.442, 4.115, 16.22], [2.249, 5.907, 15.351], [2.256, 6.01, 12.226], [8.174, 1.996, 16.384]]}, "structure_after_r2SCAN": {"cell_angstrom": [10.5, 10.5, 29.0], "elements": "O Si O O Si O O O O O O O Si Si O O Si Si O O Si O O O O O O Si Si O Si Si O Si Si Si O Si O O O Si Si O O O O O Si Si O O Si Si O O O O O O Si O O O O Si O O O O Si O O O O Hf O O Hf O O O O O O O Hf O O O O O O Hf O O O O Hf O O O Hf Hf O O Hf Hf O O O O O O O O Hf O Hf O Hf Hf O Hf O Hf O Hf O Hf Hf O Hf O O Hf O Hf Hf O O Hf O Hf O O O Zr O Sc O Zr O Zr O O Sc O O O O O Zr Zr O O Zr", "tags": "11101010001001110000010010011111101100010101111100010010000101001011001012222211221111222121212211221211112221111112122212222121211121212221121111111111111111111111111", "positions_angstrom": [[1.14, 3.447, 11.924], [2.199, 7.452, 11.755], [10.085, 1.772, 10.724], [10.174, 3.996, 5.188], [4.417, 2.287, 10.687], [6.128, 1.006, 5.666], [5.883, 1.806, 10.254], [4.032, 7.667, 8.29], [0.287, 7.834, 7.504], [8.171, 8.088, 7.854], [4.981, 10.342, 12.974], [9.475, 1.37, 5.58], [5.433, 10.312, 6.561], [3.004, 3.35, 9.127], [9.941, 8.4, 9.802], [9.228, 9.983, 11.634], [9.619, 8.668, 8.254], [2.504, 10.096, 6.822], [2.319, 4.42, 5.567], [2.261, 8.677, 6.02], [0.765, 8.012, 5.96], [6.928, 6.976, 9.899], [1.303, 0.606, 6.449], [10.314, 9.224, 5.349], [8.628, 7.508, 11.931], [5.412, 8.695, 6.243], [7.575, 3.194, 5.49], [6.493, 4.83, 16.242], [4.758, 9.241, 11.828], [3.828, 3.88, 10.496], [7.059, 7.322, 11.443], [8.74, 0.951, 10.973], [9.927, 4.27, 9.886], [4.936, 7.294, 6.986], [0.41, 5.588, 15.596], [0.406, 3.16, 10.564], [6.409, 2.52, 7.793], [6.594, 1.3, 8.854], [6.242, 6.45, 7.433], [3.612, 1.836, 9.307], [8.523, 5.543, 8.412], [9.84, 8.498, 11.398], [10.264, 0.127, 6.233], [8.017, 0.862, 9.51], [6.271, 5.746, 17.576], [9.75, 5.903, 14.529], [6.242, 6.283, 12.291], [6.341, 8.822, 11.566], [9.132, 2.937, 5.897], [0.816, 5.0, 5.821], [6.099, 10.469, 8.043], [2.331, 7.798, 10.184], [6.217, 2.586, 6.167], [9.75, 4.507, 8.286], [3.092, 5.636, 17.627], [9.269, 3.171, 7.501], [0.504, 5.069, 7.419], [4.152, 6.164, 6.109], [0.719, 6.55, 5.256], [4.203, 9.564, 10.35], [3.755, 4.588, 6.34], [0.351, 4.225, 16.487], [2.544, 9.824, 8.414], [3.454, 4.271, 7.903], [0.763, 8.219, 12.146], [7.463, 6.754, 8.425], [1.443, 3.114, 9.279], [3.952, 2.111, 12.213], [3.888, 0.28, 6.42], [4.923, 3.544, 5.841], [3.294, 8.708, 9.284], [9.679, 10.195, 7.696], [3.842, 0.532, 19.813], [2.432, 2.261, 21.706], [-0.293, 2.253, 21.901], [3.837, 7.502, 22.196], [2.465, 0.504, 23.657], [7.716, 0.504, 23.658], [2.561, 5.784, 19.575], [7.156, 0.822, 14.875], [10.2, 5.749, 21.906], [7.71, 4.003, 23.672], [3.959, 8.997, 17.859], [6.452, 7.64, 19.247], [8.824, 2.333, 18.152], [0.745, 2.626, 18.966], [9.083, 4.0, 22.197], [2.46, 4.001, 23.667], [0.026, 0.498, 23.716], [3.686, 8.096, 12.447], [2.424, 5.747, 21.709], [5.146, 3.969, 16.073], [7.674, 5.747, 21.711], [5.925, 7.828, 17.278], [7.683, 2.263, 21.711], [-0.293, 9.247, 21.898], [8.919, 0.582, 20.09], [1.592, 7.865, 18.567], [1.174, 2.252, 23.289], [7.713, 7.5, 23.662], [1.456, 0.188, 19.154], [5.272, 7.507, 23.726], [4.92, 0.552, 17.716], [10.022, 4.092, 18.391], [9.325, 9.326, 18.296], [8.826, 4.027, 20.094], [3.836, 4.004, 22.196], [6.425, 2.255, 23.294], [4.953, 9.252, 21.905], [7.792, 3.88, 16.107], [6.501, 9.715, 17.61], [8.793, 5.728, 18.133], [1.574, 9.064, 15.906], [3.311, 3.989, 20.043], [7.891, 7.72, 16.614], [0.022, 7.501, 23.721], [8.305, 7.33, 14.807], [5.276, 0.503, 23.719], [9.088, 7.498, 22.194], [5.269, 4.003, 23.725], [7.596, 9.434, 19.53], [3.842, 0.505, 22.193], [2.461, 7.5, 23.664], [6.42, 5.752, 23.297], [4.958, 2.256, 21.904], [7.335, 5.684, 19.557], [4.95, 5.755, 21.91], [2.547, 2.147, 19.498], [2.431, 9.251, 21.708], [3.562, 1.094, 14.069], [2.792, 9.23, 19.525], [6.312, 3.992, 19.66], [1.173, 9.248, 23.289], [1.788, 0.365, 13.817], [7.683, 9.251, 21.709], [7.337, 2.303, 19.629], [0.019, 3.999, 23.723], [9.093, 0.5, 22.191], [6.423, 9.252, 23.291], [6.386, 0.525, 19.772], [9.904, 0.902, 16.256], [1.169, 5.747, 23.293], [6.404, 1.899, 17.575], [2.49, 7.455, 16.639], [0.633, 5.57, 19.237], [4.203, 5.031, 13.818], [8.86, 7.477, 20.108], [5.062, 6.676, 13.918], [4.309, 0.6, 15.826], [10.181, 0.712, 18.486], [4.403, 7.413, 15.8], [0.335, 10.178, 14.974], [3.371, 2.404, 17.675], [7.353, 10.161, 13.393], [6.678, 5.904, 15.01], [7.749, 1.293, 12.182], [2.849, 4.108, 12.651], [9.166, 9.196, 14.26], [6.674, 8.319, 14.081], [2.829, 2.905, 14.571], [0.327, 6.893, 16.599], [3.615, 7.423, 20.135], [9.998, 7.405, 18.418], [3.229, 3.962, 16.254], [2.02, 5.753, 15.253], [2.216, 5.951, 12.139], [7.954, 1.933, 16.309]]}, "run_times": ["melt and quench of 2 cells with the learned potential PET-MAD, 64 runs (167 atoms): 2,352 to 5,204 s each on 4 vCPUs (AMD EPYC, Intel Xeon).", "r²SCAN relaxation, 128 runs (167 atoms): 99 to 1,208 s each on 16 vCPUs (AMD EPYC, Intel Xeon).", "HSE06 single point, 4 runs (167 atoms): 460 to 646 s each on 16 vCPUs (AMD EPYC)."]}